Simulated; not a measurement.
{"formula": "YFe2O4", "space_group": "C2/m", "property": "shifts of the vibrations at Γ with pressure", "method": {"name": "harmonic modes at Γ, from force constants by displacements in r²SCAN+U, in cells with 2% less and more volume, with the shape and atoms relaxed, in the same magnetic order", "program": "The DFT code, with our own scripts for the modes and their slopes", "known_error": "In our only test on a metal, Sb, the slope was nearly twice the measured one, while in 14 insulators without moments, half of 62 measured slopes, all under 10 cm⁻¹ per GPa, were met within 0.4."}, "notes": ["A Grüneisen parameter is −d ln ν/d ln V, and a slope is that times the frequency over the bulk modulus, both at zero pressure and 0 K.", "In our tests, two codes' Grüneisen parameters differed by up to 0.15 for lines above 170 cm⁻¹, and mostly by up to 0.4 for those from 90 to 150, and none under 90 was compared. For a line near 90 cm⁻¹ that pressure softens fast, they were −5.9 and −4.4.", "In our tests on 20 non-magnetic metals in r²SCAN, 1.5 times the k-points along each axis changed the highest line's Grüneisen parameter by 3% or less in 18, and by 10 and 14% in the other two.", "The k-points can move a metal's low modes far: in our tests a denser mesh raised one by half in one metal, and made a large imaginary one real in another.", "Wavevectors q are in the reciprocal axes of the conventional cell.", "The remaining notes are on the crystal's structure and ground state.", "A real form can lie above another if it is made at high pressure or temperature. DFT can also misrank two forms, as r²SCAN puts rutile above anatase, and hcp Co above bcc.", "r²SCAN+U can choose the wrong magnetic order, or give one to a crystal that really has none.", "With a U, an order of the d orbitals can distort a crystal far more than it really does."], "caution": "Some of these results are doubtful; see the notes after them.", "values": {"highest_mode_slope_cm-1_per_GPa": 5.7, "highest_mode_gruneisen_parameter": 1.37, "least_gruneisen_parameter_of_modes_from_50_cm-1": -0.1, "modes": [{"frequency_cm-1": 108, "symmetry": "Bu", "allowed_in": "infrared", "gruneisen_parameter": 0.3, "slope_cm-1_per_GPa": 0.2, "kinetic_energy_and_motion": "Y 48%, Fe 36%, O 15%"}, {"frequency_cm-1": 109, "symmetry": "Au", "allowed_in": "infrared", "gruneisen_parameter": 0.2, "slope_cm-1_per_GPa": 0.1, "kinetic_energy_and_motion": "Y 48%, Fe 37%"}, {"frequency_cm-1": 154, "symmetry": "Ag", "allowed_in": "Raman", "gruneisen_parameter": -0.1, "slope_cm-1_per_GPa": -0.1, "kinetic_energy_and_motion": "Fe 87%"}, {"frequency_cm-1": 159, "symmetry": "Bg", "allowed_in": "Raman", "gruneisen_parameter": 0.4, "slope_cm-1_per_GPa": 0.4, "kinetic_energy_and_motion": "Fe 91%"}, {"frequency_cm-1": 171, "symmetry": "Bu", "allowed_in": "infrared", "gruneisen_parameter": 1.21, "slope_cm-1_per_GPa": 1.3, "kinetic_energy_and_motion": "Y 53%, O 40%"}, {"frequency_cm-1": 263, "symmetry": "Ag", "allowed_in": "Raman", "gruneisen_parameter": 1.26, "slope_cm-1_per_GPa": 2.1, "kinetic_energy_and_motion": "Fe 89%"}, {"frequency_cm-1": 326, "symmetry": "Bu", "allowed_in": "infrared", "gruneisen_parameter": 2.09, "slope_cm-1_per_GPa": 4.3, "kinetic_energy_and_motion": "O 77%, Y 18%"}, {"frequency_cm-1": 326, "symmetry": "Au", "allowed_in": "infrared", "gruneisen_parameter": 2.15, "slope_cm-1_per_GPa": 4.4, "kinetic_energy_and_motion": "O 79%, Y 18%"}, {"frequency_cm-1": 341, "symmetry": "Bu", "allowed_in": "infrared", "gruneisen_parameter": 1.3, "slope_cm-1_per_GPa": 2.8, "kinetic_energy_and_motion": "O 47%, Fe 42%; stretches Fe–O"}, {"frequency_cm-1": 383, "symmetry": "Au", "allowed_in": "infrared", "gruneisen_parameter": 2.31, "slope_cm-1_per_GPa": 5.6, "kinetic_energy_and_motion": "O 82%, Fe 17%; stretches Fe–O"}, {"frequency_cm-1": 397, "symmetry": "Bg", "allowed_in": "Raman", "gruneisen_parameter": 1.61, "slope_cm-1_per_GPa": 4.0, "kinetic_energy_and_motion": "O 96%"}, {"frequency_cm-1": 402, "symmetry": "Ag", "allowed_in": "Raman", "gruneisen_parameter": 1.49, "slope_cm-1_per_GPa": 3.8, "kinetic_energy_and_motion": "O 99%"}, {"frequency_cm-1": 428, "symmetry": "Bg", "allowed_in": "Raman", "gruneisen_parameter": 1.72, "slope_cm-1_per_GPa": 4.6, "kinetic_energy_and_motion": "O 95%; stretches Fe–O"}, {"frequency_cm-1": 432, "symmetry": "Bu", "allowed_in": "infrared", "gruneisen_parameter": 2.08, "slope_cm-1_per_GPa": 5.6, "kinetic_energy_and_motion": "O 81%, Fe 19%; stretches Fe–O"}, {"frequency_cm-1": 432, "symmetry": "Ag", "allowed_in": "Raman", "gruneisen_parameter": 0.55, "slope_cm-1_per_GPa": 1.5, "kinetic_energy_and_motion": "O 98%; stretches Fe–O"}, {"frequency_cm-1": 477, "symmetry": "Ag", "allowed_in": "Raman", "gruneisen_parameter": 1.85, "slope_cm-1_per_GPa": 5.5, "kinetic_energy_and_motion": "O 88%; stretches Fe–O"}, {"frequency_cm-1": 478, "symmetry": "Bu", "allowed_in": "infrared", "gruneisen_parameter": 2.05, "slope_cm-1_per_GPa": 6.2, "kinetic_energy_and_motion": "O 92%; stretches Fe–O"}, {"frequency_cm-1": 667, "symmetry": "Ag", "allowed_in": "Raman", "gruneisen_parameter": 1.37, "slope_cm-1_per_GPa": 5.7, "kinetic_energy_and_motion": "O 90%; stretches Fe–O"}], "bulk_modulus_GPa": 159, "percent_change_of_axes_for_1_percent_of_volume": {"a": 0.29, "b": 0.33, "c": 0.37}}, "structure": {"cell": {"a": 6.093, "b": 3.51, "c": 8.498, "beta": 103.59}, "sites": [["Y", "2a", 0, 0, 0], ["Fe", "4i", 0.2144, 0, 0.6389], ["O", "4i", 0.129, 0, 0.3845], ["O", "4i", 0.2923, 0, 0.8749]], "relaxed_in": "r²SCAN+U (U = 2.5 eV on Fe)", "starting_structure": "a calculated one from the Materials Project"}, "ground_state": {"method": "r²SCAN+U", "program": "dft", "energy_above_hull_meV_per_atom": 62, "magnetic_order": "antiferromagnetic"}, "notes_on_the_results": {"notes": ["If it's really a metal, free electrons largely hide the infrared lines.", "Its harmonic spectrum, by frozen waves, has a mode of 1094i cm⁻¹ at q = (1/2, 1/2, 0), so the crystal may distort at 0 K, and all of this is for the undistorted structure. With a Hubbard U, so large an imaginary mode, beside unusually noisy force constants, probably means that the electrons' calculated state is itself unstable, or nearly so, to an order of charges or orbitals that its cell or symmetry leaves out. It then doesn't show that the real crystal distorts. The numbers here are for that same state, and may be far off. r²SCAN can invent an imaginary mode in a magnetic metal: in our test it gave a stable ferromagnet (hcp Co) a large one, in two programs. But 15% of the modes in its spectrum are imaginary, against 1% in that test.", "The remaining notes are on the crystal's structure and ground state.", "The crystal's structure is within 0.1 Å of space group R-3m.", "The crystal's relaxation began in space group R-3m with 7 atoms in the primitive cell, and didn't keep that symmetry.", "Another structure of this formula, one from the Materials Project in space group P2_1/m, lies 27 meV per atom below the crystal.", "The lowest calculated mixture of competing phases rests on the fitted energy of Fe, with which that metal's compounds are usually off by 0.1 eV for each of its atoms, and seldom by over 0.3. Alloys and other metal-rich compounds of Fe are left out in r²SCAN+U, and one of them might lower the mixture.", "The crystal comes out as a metal with its U, which suits insulators: a U favours moments, and an order of charges or orbitals that would open a gap can be missed."]}, "run_times": {"this_property": ["r²SCAN+U relaxation in a fixed cell, 7 runs (14 atoms, 540 k-points, spin-polarised): from 24 s (2 steps) to 45 s (4 steps) on 16 vCPUs (AMD EPYC), summing to 4.1 min.", "r²SCAN+U finite-difference Γ-point phonons with their ground state, 3 runs (14 atoms, 540 k-points, spin-polarised): 51 to 54 min each on 16 vCPUs (AMD EPYC), summing to 2.6 h.", "Together these used 43 vCPU-hours."]}}